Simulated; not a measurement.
{"formula": "ZnS", "space_group": "P6_3mc", "property": "vacancy", "of": {"defect": "S vacancy", "site": ["S", "2b", "1/3", "2/3", 0.1095], "charge": 0}, "method": {"name": "r²SCAN supercell, relaxed in a fixed cell", "program": "dft", "known_error": "In 25 pure metals the vacancy's energy was 0.3 eV from the measured one on average and up to 1.1 eV off, and five vacancies other than O's in compounds with a gap were 0.2 to 1.1 eV too low; no alloy or metallic compound was checked, and of magnetic compounds only two oxides, whose O vacancies were 0.3 and 0.9 eV too high."}, "notes": ["It is in a supercell of 224 atoms that repeats every 10.1 Å.", "In the compound the chemical potential of S is at most its element's, and wherever it is lower, the vacancy costs less by as much.", "Only the neutral defect was calculated, though in a crystal with a gap a charged one may cost less.", "An element's sites are numbered in the order in which the structure lists them.", "The remaining notes are on the crystal's structure and ground state.", "The gap in r²SCAN is typically 20 to 30% too narrow, by our tests."], "structure": {"cell": {"a": 3.811, "c": 49.799}, "sites": [["Zn", "2a", 0, 0, 0], ["Zn", "2a", 0, 0, 0.1252], ["Zn", "2a", 0, 0, 0.3126], ["Zn", "2b", "1/3", "2/3", 0.0626], ["Zn", "2b", "1/3", "2/3", 0.2501], ["Zn", "2b", "1/3", "2/3", 0.4375], ["Zn", "2b", "1/3", "2/3", 0.6876], ["Zn", "2b", "1/3", "2/3", 0.875], ["S", "2a", 0, 0, 0.0469], ["S", "2a", 0, 0, 0.172], ["S", "2a", 0, 0, 0.3594], ["S", "2b", "1/3", "2/3", 0.1095], ["S", "2b", "1/3", "2/3", 0.297], ["S", "2b", "1/3", "2/3", 0.4844], ["S", "2b", "1/3", "2/3", 0.7345], ["S", "2b", "1/3", "2/3", 0.9219]], "relaxed_in": "r²SCAN", "starting_structure": "a measured one from the Crystallography Open Database"}, "values": {"formation_energy_with_its_atom_put_in_its_element_eV": 4.0, "the_same_with_no_atom_moved_eV": 4.6, "element_as": "orthorhombic S₈ (space group Fddd)", "change_of_net_moment_muB": 0.0}, "ground_state": {"method": "r²SCAN", "program": "dft", "energy_above_hull_meV_per_atom": 0, "magnetic_order": "none"}, "notes_on_the_results": {"notes": ["Of the sites that DFT relaxed, the cheapest is S4.", "Relaxing moves the nearest atoms: 4 Zn by between 0.51 Å inwards and 0.44 Å outwards. The distances that shorten by 0.4 Å or more, to under 3.6 Å, are 3 Zn–Zn from 3.81 to 2.88 Å.", "The crystal's gap in r²SCAN is 2.71 eV, and the vacancy leaves no level deep in it, and no free electrons or holes. Its filled levels lie in the valence band or near it, so any electrons that it frees lie that low, which doesn't rule out a deep donor.", "A learned potential (PET-OMat) gave DFT its first guesses. It also pushed the atoms around this vacancy to look for other minima, and the lowest that it reached in that way led DFT to the form that counts. Such a search can miss a still lower one. Also relaxed: S3 from a pushed guess, 0.01 eV higher (its largest move is Zn's 0.55 Å and its shortest new contact is Zn–Zn at 2.87 Å); S7 from a pushed guess, 0.01 eV higher (its largest move is Zn's 0.55 Å and its shortest new contact is Zn–Zn at 2.87 Å); S5 from a pushed guess, 0.01 eV higher (its largest move is Zn's 0.55 Å and its shortest new contact is Zn–Zn at 2.87 Å); S8 from a pushed guess, 0.01 eV higher; S6 from a pushed guess, 0.01 eV higher; S2 from a pushed guess, 0.01 eV higher; S1 from a pushed guess, 0.02 eV higher; S4 from its first guess, 0.09 eV higher; S3 from its first guess, 0.09 eV higher; S5 from its first guess, 0.09 eV higher; S8 from its first guess, 0.09 eV higher; S7 from its first guess, 0.09 eV higher; and 3 more."]}, "run_times": {"this_property": ["Choice of a supercell: 2 s on 16 vCPUs (AMD EPYC).", "The learned potential PET-OMat, relaxations of a supercell with a vacancy (223 atoms, 8 defect positions): 4.0 min on 16 vCPUs (AMD EPYC).", "r²SCAN relaxation in a fixed cell, 25 runs (4 k-points): from 92 s (223 atoms, 4 steps) to 5.2 min (223 atoms, 6 steps) on 16 vCPUs (AMD EPYC), summing to 79 min.", "r²SCAN single point, 72 runs (223 atoms): from 55 s (4 k-points) to 9.6 min (9 k-points) on 16 vCPUs (AMD EPYC), summing to 3.9 h.", "r²SCAN single point, 2 runs (32 atoms): 46 s (28 k-points) and 1.7 min (63 k-points) on 4 vCPUs (Intel Xeon 6975P-C).", "Together these used 85 vCPU-hours.", "Its runs, timed or not, include those on the perfect crystal, but not any shared ones behind its element's energy."]}}